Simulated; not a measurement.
{"formula": "YZnAsO", "space_group": "P4/nmm", "property": "point defect", "of": {"defect": "Li on Zn's site"}, "method": {"name": "DD-RSH-CAM supercell at one k-point, with the atoms held where r²SCAN left them after a search in PBEsol, and corrected for its size", "program": "VASP 6.6.1, with our DFT code for the band gap and the permittivities, and pydefect 0.10.1 for the correction", "known_error": "Four deep acceptors' levels were 0.4 to 1.2 eV deeper than measured."}, "notes": ["Charges from +1 to −1 were calculated, in a supercell of 64 atoms whose images lie 11.1 Å apart. There, at one mean-value k-point, away from Γ, VASP relaxed eight defect structures with PBEsol, and then, with r²SCAN, the best at each charge that the defect held. A relaxation stops, often at its first step in the second functional, once it is predicted to gain under 4 meV more in the first or 8 meV in the second, and that gain is counted. One that runs out of steps may have up to 50 meV left. The size correction (after Kumagai and Oba) uses a static permittivity of 18 to 29 by axis.", "Only the nearest neighbours are listed, so longer bonds may be left out.", "The remaining notes are on the crystal's structure and ground state.", "The gap in r²SCAN is typically 20 to 30% too narrow, by our tests."], "caution": "Some of these results are doubtful; see the notes after them.", "structure": {"origin_choice": 2, "cell": {"a": 3.938, "c": 8.88}, "sites": [["Y", "2c", 0.25, 0.25, 0.3783], ["Zn", "2a", 0.75, 0.25, 0], ["As", "2c", 0.25, 0.25, 0.8197], ["O", "2b", 0.75, 0.25, 0.5]], "relaxed_in": "r²SCAN", "starting_structure": "a calculated one from the Materials Project"}, "values": {"host_band_gap_eV": 1.86, "stable_charges": [0, -1], "transition_levels": [{"charges": "0/-1", "above_valence_band_eV": 0.0, "below_conduction_band_eV": 1.86, "kind": "shallow acceptor"}]}, "ground_state": {"method": "r²SCAN", "program": "our DFT code", "energy_above_hull_meV_per_atom": 0, "magnetic_order": "none"}, "notes_on_the_results": {"notes": ["VASP then ran DD-RSH-CAM on two of the defect's structures and on the perfect cell, with the atoms held. Those are the states that were stable in r²SCAN or might become so, and the hybrid hasn't tested any other charge. The valence-band top is the perfect cell's highest level, moved by r²SCAN's step from its k-point to the true top, and the gap of 1.9 eV is DD-RSH-CAM's by our DFT code. DD-RSH-CAM's share of exact exchange falls from 100% at short range to 11% at long range, which is the inverse of the crystal's electronic permittivity, and is half way between at 0.4 Å.", "As the Fermi level rises through the gap, the defect's charge goes from 0 to −1. (0/−1) is shallow: no deeper state of its hole was found, and a hydrogen-like model with a calculated band mass of 0.39 free-electron masses binds it by under 0.01 eV. No positive state was found to be stable in the gap.", "Counting from the valence-band top, the study from r²SCAN's energies, in HSE06's gap of 1.8 eV, has (0/−1) shallow, under 0.01 eV from the valence-band top by a hydrogen-like model.", "At a charge of −1, it has 4 As at 2.57 Å and 4 Zn at 2.73 Å, where Zn had 4 As at 2.54 Å and 4 Zn at 2.78 Å.", "In DD-RSH-CAM some of the charge is in a band at a charge of 0, so that state is left out.", "These further numbers aren't settled. A state at a charge of 0 isn't counted, since some of the charge is in a band. If it is counted, then by DD-RSH-CAM's own states, at 0 and −1, (0/−1) lies 0.29 eV above the valence-band top. The energy of so spread a hole depends on the cell. At its one k-point, the perfect crystal's highest filled level lies 0.08 eV below the valence-band top, and the hole gains up to 0.20 eV by exchange with itself.", "A shallow level's depth isn't the hybrid's own, since the model takes its mass and permittivity from the study in r²SCAN. In our tests on nine oxides of Zn, Cd or main-group metals, DD-RSH-CAM's gap was always wider than the measured one, by 0.7 eV on average. So this gap may be too wide, and levels may lie nearer one edge or both than is given."]}, "run_times": {"this_property": ["Our DFT code, r²SCAN DFPT permittivity and Born charges with their ground state (8 atoms, 100 k-points, 500-point k-mesh for the density and further k-points of its own for the field's response): 3.7 min on 4 vCPUs (AMD EPYC).", "Our DFT code, RPA@r²SCAN dielectric matrix at one q-point with its ground state (8 atoms, 4 k-points, 1,236 empty bands, 150 eV screening cutoff): 19 s on 16 vCPUs (AMD EPYC).", "Our DFT code, DD-RSH-CAM single point (8 atoms, 64 k-points): 23 s on 16 vCPUs (AMD EPYC).", "Our DFT code, DD-RSH-CAM's screened stand-in single point with band energies (8 atoms, 64 k-points, bands at 1 k-point): 29 s on 16 vCPUs (AMD EPYC).", "Our DFT code, r²SCAN single point (8 atoms, 64 k-points): 6 s on 4 vCPUs (AMD EPYC).", "Our DFT code, HSE06 single point with band energies (8 atoms, 64 k-points, bands at 1 k-point): 26 s on 16 vCPUs (AMD EPYC).", "Our DFT code, r²SCAN single point with band energies (8 atoms, 128 k-points, bands at 4 k-points): 5 s on 4 vCPUs (AMD EPYC).", "Our DFT code, r²SCAN DFPT Γ-point phonons, permittivity and Born charges with their ground state (8 atoms, 100 k-points, 500-point k-mesh for the density and further k-points of its own for the field's response): 59 s on 16 vCPUs (AMD EPYC).", "pydefect, finite-size charge corrections, 8 runs: 2 to 4 s each on 4 vCPUs, summing to 21 s.", "Its runs, timed or not, include those on the perfect crystal, and the semilocal search for the defect's structures."]}}